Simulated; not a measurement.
{"formula": "Al8SbAs7", "space_group": "F-43m", "property": "point defect", "of": {"defect": "Sb on As's site", "site": ["As", "4b", 0.5, 0.5, 0.5]}, "method": {"name": "r²SCAN supercell at one k-point, searched from several starting structures in PBEsol, corrected for its size, and set against HSE06's band edges, with the energies of the states that are stable or nearly so from a larger supercell of 128 atoms", "program": "VASP 6.6.1, with our DFT code for the band edges and the permittivity, and pydefect 0.10.1 for the correction", "known_error": "This sort of defect wasn't checked systematically, but donors' levels deeper than 0.1 eV were 0.4 eV from measured ones on average, and anion vacancies' 0.6 eV; formation energies were 0.5 eV off for Schottky and Frenkel pairs, nearly all in halides, and a like calculation of neutral oxygen vacancies was 0.8 eV off; those tests had no larger supercell."}, "notes": ["An electron that might trap itself beside it wasn't sought. Only the nearest neighbours are listed, so longer bonds may be left out. An element's sites are numbered in the order in which the structure lists them.", "The remaining notes are on the crystal's structure and ground state.", "The gap in r²SCAN is typically 20 to 30% too narrow, by our tests.", "With spin–orbit coupling a gap in r²SCAN is usually too narrow, so it needn't be nearer the real one than the gap without."], "structure": {"cell": {"a": 11.485}, "sites": [["Al", "16e", 0.13, 0.13, 0.13], ["Al", "16e", 0.6246, 0.6246, 0.6246], ["Sb", "4a", 0, 0, 0], ["As", "4b", 0.5, 0.5, 0.5], ["As", "24g", 0.5004, 0.25, 0.25]], "relaxed_in": "r²SCAN", "starting_structure": "an ordered model of a disordered alloy, made by putting other elements into a structure from the Materials Project or the Crystallography Open Database and relaxing it with the learned potential PET-OMat"}, "values": {"host_band_gap_eV": 1.65, "stable_charges": [0], "transition_levels": [], "formation_energy_with_fermi_level_at_valence_band_top_eV": {"0": 0.16}, "formation_energy_with_fermi_level_in_mid_gap_eV": 0.16, "growth_for_these_energies": {"favours_the_defect": "most", "chemical_potentials_from_elements_at_0_K_eV": {"Sb": -0.54, "As": -1.25}, "in_equilibrium_with": ["the phases into which the crystal would decompose, in its place", "solid AlSb from the Materials Project"]}}, "ground_state": {"method": "r²SCAN", "program": "our DFT code", "energy_above_hull_meV_per_atom": 20, "magnetic_order": "none"}, "notes_on_the_results": {"notes": ["Charges from +2 to −2 were calculated, in a supercell of 64 atoms whose images lie 11.5 Å apart. There, at one mean-value k-point, away from Γ, VASP relaxed 29 defect structures with PBEsol, and then, with r²SCAN, the best at each charge that the defect held. A relaxation stops, often at its first step in the second functional, once it is predicted to gain under 4 meV more in the first or 8 meV in the second, and that gain is counted. One that runs out of steps may have up to 50 meV left. The size correction (after Kumagai and Oba) uses a static permittivity of 10.5. Each of two sites of As had its own search through the charges. The numbers here are for the site As1, on which the defect costs least in r²SCAN, to within 0.1 eV, in mid-gap.", "Aligned by the mean electrostatic potential, HSE06's valence-band top lies 0.23 eV below r²SCAN's, and its conduction-band bottom 0.05 eV above r²SCAN's, whose gap is 1.37 eV with the supercell's settings. These values leave out spin–orbit coupling, which narrows the ground state's gap by 0.12 eV. Unless it is said below, a deep level stays put while those edges move, so its depth changes by that edge's shift.", "With r²SCAN, VASP also relaxed the states that are stable or nearly so in a larger supercell, of 128 atoms whose images lie 16.2 Å apart, and corrected them likewise. That changed their energies by 0.00 eV at 0. The results include those changes, while the structures and any other state's energy are the first cell's. Counting from the valence-band top, the first cell alone gave no level in the gap.", "The defect is neutral at every Fermi level, with no level in the gap.", "At a charge of 0, it has 4 Al at 2.62 Å, where As had 4 Al at 2.48 Å.", "These energies put the crystal 20 meV per atom above its competing phases of other formulas, which is within the functional's error, so it is taken as level with them, which narrows the chemical potentials' range or fixes them.", "The levels on the other site are only for information, and are from r²SCAN's energies in the first supercell, counted from HSE06's valence-band top. On As2 it costs 0.05 eV more in mid-gap, and has no level in the gap."]}, "run_times": {"this_property": ["Our DFT code, r²SCAN single point (16 atoms, 3×3×3 k-mesh): 7 s on 4 vCPUs (AMD EPYC).", "Our DFT code, HSE06 single point (16 atoms, 4×4×4 k-mesh): 30 s on 16 vCPUs (AMD EPYC).", "Our DFT code, r²SCAN single point with band energies (16 atoms, 4×4×4 k-mesh, bands at 4 k-points): 11 s on 4 vCPUs (AMD EPYC).", "Our DFT code, r²SCAN DFPT Γ-point phonons, permittivity and Born charges with their ground state (16 atoms, 4×4×4 k-mesh, 4×4×4 k-mesh for the density and further k-points of its own for the field's response): 36 s on 16 vCPUs (AMD EPYC).", "pydefect, finite-size charge corrections, 27 runs: 2 to 3 s each on 4 vCPUs, summing to 55 s.", "Its runs, timed or not, include those on the perfect crystal, and any on an element, but not those behind its hull of competing phases."]}}